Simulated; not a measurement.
{"material": "amorphous Zn₅₅In₁₆Sn₁₅Si₁₄ oxide", "family": "amorphous oxide semiconductors", "design": {"base": "Zn", "second": "Si", "second_percent": 14, "third": "In", "third_percent": 16, "fourth": "Sn", "fourth_percent": 15}, "nominal_atomic_percent": {"In": 6.75, "O": 57.81, "Si": 5.91, "Sn": 6.33, "Zn": 23.21}, "method": "One cell of this glass, which learned potentials quenched from the melt and DFT then relaxed. One cell's values scatter about the glass's. Springs kept the hot anions from pairing. So fast a quench leaves more disorder than a real glass has, and the composition may really crystallise or unmix. VASP then calculated the cells in r²SCAN+rVV10 at one k-point, without spin. A cell counts as relaxed if no force is over 0.15 eV/Å. A learned potential proposes how the ions follow a strain or a field, and directions in which it slides are pinned. That can leave one cell's modulus a fifth too high. The moduli are Voigt's averages, an upper bound. Neighbours are counted within 1.32 times the cation's usual distance to its three nearest anions, and their means are over the cations. The mean bond length averages each kind of bond's median. The formation energy is from the elements' crystals and molecules, whose runs had their own cutoff and k-meshes, with no correction. The electrons' responses are plain r²SCAN's. ε∞ is from our DFT code, by perturbation theory on a 3×3×3 mesh, with the cells as VASP had relaxed them. The ions' part of κ is VASP's, with Born charges from a finite field at one k-point. The spectrum is VASP's, of independent electrons on a 3×3×3 mesh, with the empty bands raised by HSE06's shift. Tauc's line is fitted where α is 30,000 to 200,000 per cm, and no gap is given where it ends well below the cells' lowest transitions. The index is at 633 nm, from our DFT code's ε∞, with that spectrum's dispersion.", "check_against_measurements": {"summary": "Against measurements on dense films and bulk glasses of oxides and oxynitrides, this method's mean error, and its root-mean-square error in a change, were: density 1% low and 5% (45 cases); Young's modulus 18% low and 21% (29 cases); index 1% high and 3% (34 cases); dielectric constant κ 3% low and 37% (76 cases); Tauc gap 13% low and 23% (31 cases, and 1 with no value). Over amorphous materials of all sorts, they were 1% high and 2% for 50 bond lengths, and 1% high and 13% for 53 coordination numbers. No formation energy or thermal conductivity was compared. Those cases had ε∞ from VASP's finite field at one k-point, so the index and κ with our DFT code's ε∞ haven't been compared with measurements.", "properties": {"density": {"bar": "met", "least_change_taken_as_resolved": "12%"}, "Young's modulus": {"bar": "missed, with an error in a change of 21% (23% among films), against a bar of 11% and 64% for predicting no change", "least_change_taken_as_resolved": "26%"}, "refractive index": {"bar": "missed, with an error in a change of 4.1% among films, against a bar of 3.5% and 19% for predicting no change", "least_change_taken_as_resolved": "7%"}, "dielectric constant κ": {"bar": "missed, with an error in a change of 37% (45% among films), against a bar of 15% and 90% for predicting no change", "least_change_taken_as_resolved": "57%"}, "mean bond length": {"bar": "missed, with an error in a change of 2.7% among films, against a bar of 2% and 22% for predicting no change", "least_change_taken_as_resolved": "4%"}, "mean coordination number": {"bar": "missed, with an error in a change of 13% (15% among films), against a bar of 10% and 69% for predicting no change", "least_change_taken_as_resolved": "17%"}}}, "atoms_in_the_cell": {"In": 6, "O": 56, "Si": 6, "Sn": 6, "Zn": 23}, "density_g_per_cm3": 5.467, "youngs_modulus_gpa": 95.748, "mean_coordination": 4.634, "mean_bond_length_angstrom": 1.986, "formation_energy_ev_per_atom": -1.897, "static_dielectric_constant": 12.977, "refractive_index": 1.973, "bulk_modulus_gpa": 84.006, "shear_modulus_gpa": 36.544, "electronic_dielectric_constant": 3.749, "hse06_gap_between_levels_at_gamma_ev": 3.164, "failures": [], "structure_from_the_learned_potential": {"cubic_cell_side_angstrom": 10.621, "positions_angstrom": {"In": [[9.724, 4.676, 2.149], [0.665, 9.545, 8.665], [7.287, 2.352, 2.762], [5.276, 6.775, 6.024], [1.343, 7.476, 0.453], [4.58, 7.398, 2.516]], "O": [[2.627, 0.613, 5.68], [4.911, 2.495, 7.685], [2.354, 5.782, 10.244], [8.311, 9.644, 4.2], [2.951, 5.469, 4.829], [8.688, 7.053, 4.898], [5.879, 4.207, 9.485], [0.235, 3.083, 9.212], [8.186, 2.642, 7.199], [8.124, 0.205, 1.043], [3.991, 4.956, 7.755], [2.342, 8.32, 9.348], [3.462, 3.25, 9.793], [9.064, 1.42, 3.19], [1.98, 0.426, 9.813], [9.014, 9.219, 6.657], [2.458, 6.901, 2.477], [9.489, 8.333, 1.95], [1.428, 9.184, 6.809], [3.92, 2.761, 4.885], [6.803, 5.42, 6.624], [10.414, 6.056, 0.579], [5.327, 7.205, 8.186], [8.902, 3.923, 3.94], [1.827, 9.32, 1.271], [7.879, 5.825, 9.939], [7.23, 8.547, 10.402], [7.269, 10.526, 8.599], [3.022, 4.379, 2.507], [1.984, 2.903, 6.876], [3.533, 7.986, 6.079], [0.527, 3.432, 1.236], [7.983, 5.943, 1.905], [1.407, 2.542, 4.294], [1.086, 7.535, 4.896], [5.958, 0.538, 2.831], [4.576, 10.04, 8.157], [5.753, 3.557, 1.985], [0.618, 5.281, 3.498], [6.438, 8.365, 2.675], [6.524, 3.299, 4.637], [5.512, 6.119, 4.01], [0.018, 0.596, 0.957], [5.088, 6.031, 0.942], [4.649, 9.828, 0.705], [6.574, 0.603, 6.049], [9.863, 0.453, 8.613], [10.052, 8.465, 9.902], [6.604, 8.44, 5.682], [2.6, 1.155, 1.701], [10.152, 1.318, 6.057], [3.814, 9.136, 3.511], [0.599, 10.12, 3.655], [1.701, 6.475, 7.29], [9.873, 4.672, 6.366], [8.305, 3.342, 0.987]], "Si": [[1.927, 7.687, 6.253], [4.551, 3.731, 8.672], [1.589, 0.234, 0.82], [8.241, 8.537, 5.406], [2.206, 5.534, 3.4], [2.506, 2.21, 5.446]], "Sn": [[8.767, 7.29, 0.392], [8.006, 4.113, 5.774], [9.538, 10.21, 2.589], [8.485, 0.586, 7.021], [6.729, 4.76, 0.689], [6.505, 9.75, 1.287]], "Zn": [[6.23, 8.825, 8.578], [6.303, 10.051, 4.429], [4.013, 0.106, 2.471], [3.619, 9.875, 6.536], [1.994, 2.264, 8.953], [1.87, 2.774, 2.425], [3.324, 6.672, 8.702], [3.604, 9.699, 9.767], [0.814, 4.621, 10.209], [3.634, 4.736, 0.655], [10.389, 6.069, 5.121], [10.124, 2.414, 4.407], [4.857, 4.208, 3.699], [0.699, 10.498, 5.494], [5.766, 0.928, 8.146], [7.346, 6.803, 3.489], [9.847, 2.289, 0.219], [10.246, 3.032, 7.388], [6.689, 5.802, 8.484], [2.41, 4.795, 6.571], [1.897, 8.734, 3.393], [8.751, 10.14, 9.931], [5.506, 2.188, 5.797]]}}, "structure_relaxed_by_dft": {"cubic_cell_side_angstrom": 10.643, "positions_angstrom": {"In": [[9.745, 4.691, 2.15], [0.672, 9.565, 8.694], [7.3, 2.358, 2.765], [5.29, 6.8, 6.037], [1.354, 7.486, 0.458], [4.588, 7.415, 2.53]], "O": [[2.628, 0.606, 5.682], [4.935, 2.497, 7.706], [2.366, 5.792, 10.274], [8.322, 9.656, 4.182], [2.954, 5.476, 4.839], [8.716, 7.071, 4.899], [5.886, 4.222, 9.516], [0.244, 3.096, 9.223], [8.205, 2.648, 7.201], [8.14, 0.205, 1.048], [3.995, 4.954, 7.776], [2.345, 8.336, 9.377], [3.473, 3.245, 9.82], [9.074, 1.423, 3.205], [1.981, 0.425, 9.838], [9.042, 9.251, 6.647], [2.463, 6.921, 2.486], [9.526, 8.363, 1.932], [1.435, 9.202, 6.834], [3.927, 2.763, 4.894], [6.814, 5.435, 6.632], [10.438, 6.07, 0.578], [5.335, 7.214, 8.2], [8.924, 3.938, 3.946], [1.829, 9.34, 1.273], [7.885, 5.852, 9.959], [7.239, 8.565, 10.439], [7.29, 10.538, 8.613], [3.03, 4.39, 2.51], [1.989, 2.899, 6.889], [3.544, 8.004, 6.088], [0.527, 3.444, 1.239], [8.003, 5.964, 1.907], [1.405, 2.548, 4.308], [1.091, 7.558, 4.911], [5.97, 0.547, 2.837], [4.577, 10.051, 8.18], [5.769, 3.572, 1.991], [0.619, 5.299, 3.497], [6.449, 8.375, 2.68], [6.543, 3.306, 4.643], [5.516, 6.135, 4.023], [0.017, 0.605, 0.965], [5.105, 6.052, 0.95], [4.667, 9.873, 0.707], [6.585, 0.6, 6.065], [9.888, 0.453, 8.636], [10.055, 8.478, 9.899], [6.624, 8.453, 5.682], [2.601, 1.162, 1.706], [10.168, 1.314, 6.07], [3.827, 9.163, 3.518], [0.592, 10.134, 3.664], [1.712, 6.489, 7.309], [9.891, 4.684, 6.382], [8.321, 3.354, 0.984]], "Si": [[1.936, 7.705, 6.271], [4.564, 3.731, 8.696], [1.59, 0.237, 0.824], [8.262, 8.559, 5.401], [2.213, 5.544, 3.404], [2.511, 2.206, 5.455]], "Sn": [[8.791, 7.308, 0.387], [8.023, 4.129, 5.786], [9.56, 10.238, 2.59], [8.505, 0.587, 7.044], [6.746, 4.78, 0.692], [6.52, 9.772, 1.303]], "Zn": [[6.228, 8.834, 8.631], [6.303, 10.07, 4.438], [4.022, 0.121, 2.475], [3.616, 9.901, 6.56], [1.999, 2.265, 8.976], [1.868, 2.781, 2.435], [3.333, 6.681, 8.727], [3.619, 9.709, 9.799], [0.825, 4.63, 10.234], [3.656, 4.739, 0.655], [10.418, 6.082, 5.135], [10.14, 2.421, 4.421], [4.866, 4.216, 3.714], [0.685, 10.506, 5.508], [5.775, 0.906, 8.136], [7.356, 6.804, 3.5], [9.871, 2.305, 0.207], [10.272, 3.033, 7.399], [6.704, 5.811, 8.496], [2.412, 4.799, 6.585], [1.907, 8.757, 3.403], [8.76, 10.158, 9.953], [5.522, 2.197, 5.807]]}}, "run_times": ["r²SCAN response to a field in our DFT code, 4 runs (97 to 102 atoms): 27 to 32 s each on one H100."]}